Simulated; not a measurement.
{"formula": "Cd2Zn2Te3Se", "space_group": "C2", "property": "Seebeck coefficient against doping and temperature", "of": {"carriers": "holes"}, "method": {"name": "Boltzmann equation at a constant relaxation time, on r²SCAN's bands with spin–orbit coupling and without rVV10", "program": "The DFT code and BoltzTraP2 26.3.1"}, "notes": ["BoltzTraP2 interpolated the bands from 176 k-points that symmetry leaves distinct, and misses further points near the edges by about 1 meV.", "Each mass is that of one parabolic band with as many holes and the same conductivity or Seebeck coefficient.", "The values without an axis are for grains of all orientations side by side. In so low a symmetry the axes are the conductivity's principal ones, which are found anew at each doping and temperature.", "While one sign of carrier conducts, the coefficient depends on how the relaxation time changes with energy, and not on its length. The second set of values has scattering in proportion to the density of states, which in doped crystals missed measurements by more, nearly always falling short, and sometimes had the wrong sign.", "The highest power factor is sought among the dopings of 10¹⁷ to 10²¹ per cm³ that give the coefficient the carriers' own sign, and leave the Fermi level within 0.5 eV of the gap.", "Doping only moves the Fermi level in the static crystal's bands, which is crude at 10²¹ per cm³. Phonon drag and polarons are left out, and whether the crystal can be so doped or so heated isn't calculated.", "The remaining notes are on the crystal's structure and ground state.", "The gap in r²SCAN+rVV10 is typically 20 to 30% too narrow, by our tests.", "With spin–orbit coupling a gap in r²SCAN+rVV10 is usually too narrow, so it needn't be nearer the real one than the gap without."], "caution": "Some of these results are doubtful; see the notes after them.", "structure": {"cell": {"a": 13.68, "b": 6.223, "c": 6.215, "beta": 116.54}, "sites": [["Cd", "4c", 0.1208, 0, 0.8609], ["Zn", "4c", 0.12, 0.4766, 0.3829], ["Te", "2a", 0, 0.711, 0], ["Te", "4c", 0.2501, 0.2364, 0.2751], ["Se", "2b", 0, 0.2624, 0.5]], "relaxed_in": "r²SCAN+rVV10", "starting_structure": "a calculated one from the Open Quantum Materials Database"}, "values": {"net_doping_per_cm3": [1e+18, 1e+19, 1e+20, 1e+21], "seebeck_coefficient_microvolt_per_K": {"300 K": [438, 255, 112, 33], "600 K": [562, 367, 188, 67], "900 K": [627, 431, 242, 97]}, "seebeck_coefficient_with_scattering_by_density_of_states_microvolt_per_K": {"300 K": [326, 153, 62, 8], "600 K": [464, 273, 118, 22], "900 K": [508, 343, 165, 38]}, "seebeck_coefficient_by_axis_microvolt_per_K": {"best conducting": {"300 K": [412, 231, 103, 31], "600 K": [544, 350, 178, 65], "900 K": [615, 420, 234, 95]}, "second": {"300 K": [453, 267, 113, 34], "600 K": [568, 372, 189, 66], "900 K": [629, 433, 243, 93]}, "third": {"300 K": [483, 292, 123, 34], "600 K": [584, 387, 199, 71], "900 K": [641, 445, 253, 102]}}, "conductivity_over_relaxation_time_1e18_per_ohm_m_s": {"300 K": [0.054, 0.51, 4.5, 35], "600 K": [0.046, 0.45, 4.3, 34], "900 K": [0.042, 0.41, 4.0, 33]}, "conductivity_over_relaxation_time_by_axis_1e18_per_ohm_m_s": {"best conducting": {"300 K": [0.081, 0.73, 5.4, 37], "600 K": [0.057, 0.56, 5.0, 37], "900 K": [0.049, 0.48, 4.5, 35]}, "second": {"300 K": [0.048, 0.47, 4.5, 35], "600 K": [0.044, 0.44, 4.3, 34], "900 K": [0.041, 0.41, 4.0, 33]}, "third": {"300 K": [0.032, 0.33, 3.7, 32], "600 K": [0.035, 0.35, 3.6, 32], "900 K": [0.035, 0.35, 3.5, 31]}}, "undoped_seebeck_coefficient_microvolt_per_K": {"600 K": -664, "900 K": -436}, "undoped_seebeck_coefficient_with_scattering_by_density_of_states_microvolt_per_K": {"600 K": -960, "900 K": -641}, "undoped_seebeck_coefficient_by_axis_microvolt_per_K": {"best conducting": {"600 K": -592, "900 K": -401}, "second": {"600 K": -674, "900 K": -439}, "third": {"600 K": -735, "900 K": -470}}, "undoped_conductivity_over_relaxation_time_1e18_per_ohm_m_s": {"600 K": 4.5e-05, "900 K": 0.0035}, "undoped_conductivity_over_relaxation_time_by_axis_1e18_per_ohm_m_s": {"best conducting": {"600 K": 4.8e-05, "900 K": 0.0036}, "second": {"600 K": 4.5e-05, "900 K": 0.0035}, "third": {"600 K": 4.2e-05, "900 K": 0.0033}}, "undoped_carriers_of_each_sign_per_cm3": {"600 K": 160000000000000.0, "900 K": 1.4e+16}, "fermi_level_below_the_valence_band_top_eV": {"300 K": [-0.06, 0.01, 0.1, 0.36], "600 K": [-0.19, -0.07, 0.07, 0.35], "900 K": [-0.35, -0.17, 0.03, 0.33]}, "conductivity_mass_in_electron_masses": {"300 K": [0.53, 0.55, 0.62, 0.81], "600 K": [0.62, 0.62, 0.66, 0.82], "900 K": [0.68, 0.68, 0.7, 0.85]}, "seebeck_mass_in_electron_masses": {"300 K": [0.65, 0.71, 0.88, 1.1], "600 K": [0.85, 0.86, 0.93, 1.1], "900 K": [0.95, 0.95, 0.99, 1.2]}, "highest_power_factor_over_relaxation_time_1e10_W_per_m_K2_s": {"300 K": 5.6, "600 K": 17, "900 K": 32}, "doping_at_that_power_factor_per_cm3": {"300 K": 1e+20, "600 K": 3e+20, "900 K": 6e+20}, "seebeck_coefficient_at_that_power_factor_microvolt_per_K": {"300 K": 112, "600 K": 120, "900 K": 124}, "gap_of_these_bands_eV": 1.14}, "ground_state": {"method": "r²SCAN+rVV10", "program": "dft", "energy_above_hull_meV_per_atom": 23, "magnetic_order": "none"}, "notes_on_the_results": {"notes": ["The bands have a gap of 1.14 eV, against a gap of 1.35 eV without spin–orbit coupling.", "Within 0.3 eV of their top, the valence bands have maxima at Γ (one valley) and at Γ (one valley, 0.05 eV lower).", "The undoped values hang on the gap, and the coefficient above all on the assumption that electrons and holes have the same relaxation time. At 600 and 900 K they hold only for a perfect crystal, since a real one's defects can outnumber so few carriers. At 600 K the coefficient can be tens of μV/K off, since the sums count no state over 18 kT from the Fermi level. At 300 K the gap is too wide for the sums to give them."], "on_the_method": {"known_error": "In our only tests with gaps over 1 eV in r²SCAN, on three oxides and TiCoSb, whose gaps reach 2.2 eV, it fell short of all 14 measured coefficients, typically by a third."}}, "run_times": {"this_property": ["r²SCAN single point, 2 runs (8 atoms): 9 s (36 k-points) and 18 s (180 k-points) on 4 vCPUs.", "r²SCAN single point with band energies (8 atoms, 36 k-points, bands at 93 k-points): 13 s on 16 vCPUs (AMD EPYC).", "r²SCAN single point with band energies (8 atoms, 36 k-points, bands at 5 k-points): 16 s on 4 vCPUs (Intel Xeon Platinum 8488C).", "r²SCAN+SOC single point with band energies, 4 runs (8 atoms, 36 k-points): from 16 s (bands at 5 k-points) to 51 s (bands at 93 k-points) on 16 vCPUs (AMD EPYC), summing to 2.2 min.", "BoltzTraP2, band interpolation and Boltzmann transport (8 atoms, 12 bands, 176 irreducible k-points): 21 s on 4 vCPUs (AMD EPYC).", "BoltzTraP2, band interpolation and search for valleys (8 atoms, 12 bands, 176 irreducible k-points): 15 s on 4 vCPUs (AMD EPYC).", "Together these used 44 vCPU-minutes."]}}